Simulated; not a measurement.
{"material": "amorphous As₄₆Ge₂₁Se₃₃", "nominal_atomic_percent": {"As": 46.0, "Ge": 21.0, "Se": 33.0}, "how_its_cells_were_made": "A learned potential (a NEP) cooled 6 melts of about 100 atoms (starting temperature 1200 K) at 0.7 K/ps, under 0.3 GPa, and another, PET-MAD, annealed them. VASP, in r²SCAN+rVV10 without spin, then relaxed each glass's atoms and volume at 0 K. The melts were cooled under a load, which was chosen to bring six trial glasses near their measured densities. So fast a quench leaves more disorder than a real glass has, and the composition may really crystallise or unmix.", "cells": 6, "density": {"method": "The volume that VASP's r²SCAN+rVV10 gave after the learned potential's quench.", "known_error": "It was about 4% under the measured density in 32 chalcogenide glasses and films.", "g_per_cm3": 4.57}, "thermal_conductivity": {"method": "Calculated by the harmonic theory of Allen and Feldman, in r²SCAN+rVV10 without spin, by our plane-wave PAW DFT code. That relaxed each cell's atoms again at its volume, to 0.003 eV/Å, and found its force constants by perturbation theory, at 300 eV and Γ. They were interpolated to 4×4×4 wavevectors, with the long-ranged forces of the Born charges. A mode's diffusivity sums its couplings to the others by the heat flux, and we gave that sum's delta function a Gaussian's standard deviation of 0.44 to 0.47 meV, which is four spacings of the lower half of the modes. The modes have Bose–Einstein statistics, and the structure is frozen at every temperature. Anharmonicity, the long free paths of sound waves, any electrons' heat and a film's interfaces are left out.", "known_error": "It usually reads low, and it failed its check on changes. For about 35 chalcogenide glasses and films at room temperature, it gave a median of about 0.75 of the measured value, and 0.6 to 1.15 for eight in ten. Most bulk selenides read about 0.7, as did Ge₂Sb₂Te₅, the best-measured film, while one laboratory's films and two Te-rich glasses mostly read high. It followed the changes among bulk Ge–Ga–Se glasses, but among like tellurides it did worse than assuming none. Other temperatures are unchecked, and many such glasses soften or crystallise below 600 K.", "numerical_tests": "In tests on about ten chalcogenide cells, another k-point moved the value at 300 K by up to 4%, and the recommended 500 eV by about 1% at most. Leaving out the Born charges' forces lowered it by 2 to 6%. VASP's force constants, with our own sum, gave 7% more in one cell. Twice the atoms moved GeSe₂'s by −1 ± 3%.", "at_300_k_w_per_m_k": 0.157, "its_standard_error_over_the_cells": 0.002, "by_cell_at_300_k_w_per_m_k": {"1": 0.152, "2": 0.158, "3": 0.163, "4": 0.153, "5": 0.151, "6": 0.164}, "thermal_diffusivity_at_300_k_mm2_per_s": 0.11, "by_temperature_w_per_m_k": {"100 K": 0.139, "150 K": 0.149, "200 K": 0.153, "250 K": 0.156, "300 K": 0.157, "400 K": 0.158, "500 K": 0.159, "600 K": 0.159}}, "minimum_thermal_conductivity": {"method": "Cahill and Pohl's formula, for comparison, with the speeds of sound from Voigt's averages of VASP's r²SCAN+rVV10 elastic constants. For those a learned potential proposed how the ions follow a strain.", "known_error": "It reads high. For about 35 chalcogenides, the value at 300 K was a median 1.3 times the measured one, and 1.1 to 2.1 for eight in ten. Such cells' Young's moduli average about 14% under the measured ones, so the speeds are probably a little low.", "longitudinal_and_transverse_speeds_km_per_s": [2.62, 1.46], "at_300_k_w_per_m_k": 0.33, "at_high_temperature_w_per_m_k": 0.34}, "thermodynamics": {"method": "Our harmonic sums over the same r²SCAN+rVV10 modes of our DFT code, at constant volume.", "known_error": "They weren't checked against measurements. They leave out anharmonicity, expansion, the glass transition and the configurational entropy.", "heat_capacity_j_per_g_k": {"100 K": 0.218, "150 K": 0.267, "200 K": 0.291, "250 K": 0.303, "300 K": 0.311, "400 K": 0.319, "500 K": 0.322, "600 K": 0.324}, "vibrational_entropy_at_300_k_j_per_k_and_mole_of_atoms": 38.5, "zero_point_energy_mev_per_atom": 28.6}, "vibrations": {"method": "Our sums over the same harmonic r²SCAN+rVV10 modes and Allen–Feldman diffusivities of our DFT code, with the cells pooled. A participation ratio is 1 where all atoms share a mode's energy equally.", "known_error": "They weren't checked against measurements. In four cells of various glasses, VASP's wavenumbers agreed within about 5 cm⁻¹ (root mean square). So small a cell describes the lowest band poorly, and overstates a localised mode's participation ratio.", "columns": ["per cent of the modes", "their mean diffusivity in mm²/s", "per cent of the conductivity at 300 K", "their mean participation ratio at Γ", "per cent of the infrared intensity at Γ, by the Born charges of every cell"], "by_wavenumber_per_cm": {"0 to 20": [1.5, 0.588, 8.4, 0.35, 0.2], "20 to 40": [6.7, 0.328, 21.0, 0.43, 0.8], "40 to 60": [8.8, 0.239, 20.0, 0.46, 1.5], "60 to 80": [9.7, 0.18, 16.6, 0.45, 2.4], "80 to 100": [9.5, 0.135, 12.1, 0.46, 3.4], "100 to 120": [8.1, 0.103, 7.8, 0.43, 2.9], "120 to 140": [6.1, 0.065, 3.7, 0.31, 2.4], "140 to 160": [2.8, 0.022, 0.6, 0.15, 2.4], "160 to 180": [3.0, 0.021, 0.6, 0.12, 3.7], "180 to 200": [4.8, 0.022, 0.9, 0.13, 6.5], "200 to 220": [6.7, 0.021, 1.3, 0.15, 9.0], "220 to 240": [9.5, 0.022, 1.8, 0.16, 14.6], "240 to 260": [10.6, 0.032, 2.9, 0.2, 22.8], "260 to 280": [6.9, 0.026, 1.5, 0.15, 14.4], "280 to 300": [4.3, 0.017, 0.6, 0.1, 10.0], "300 to 320": [1.0, 0.008, 0.1, 0.05, 2.9]}}, "dielectric_response": {"method": "Perturbation theory in r²SCAN+rVV10 by our DFT code, on one shifted k-point, with the ions' part from the harmonic modes at Γ. One soft mode can dominate that part in a cell, so these are medians over every cell.", "known_error": "These weren't checked against measurements, and defect levels in a quenched cell's gap can inflate them. In 99 chalcogenide cells the electronic constant was a median 6% above that of a method in VASP, and the static one 9%. In every cell, the program warned that the k-points may be too few for this response.", "electronic_dielectric_constant": 9.97, "static_dielectric_constant": 12.8, "mean_born_charges_e": {"As": 0.16, "Ge": 2.06, "Se": -1.5}}, "run_times": ["r²SCAN+rVV10 relaxation, perturbation theory with a field and Allen–Feldman sums in our DFT code, 6 runs (100 atoms): 909 to 1,103 s each on 16 vCPUs (AMD EPYC)."]}